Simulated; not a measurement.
{"formula": "CaCo2(P2O7)2", "space_group": "P1", "property": "band gap", "method": {"name": "HSE06, without phonons or spin–orbit coupling", "program": "dft", "known_error": "In our tests on 44 magnetic insulators of 3d metals, HSE06 missed the measured gap, mostly an edge of absorption, by 0.7 eV on average, and was usually too wide."}, "notes": ["Whether the gap is direct is judged in the zone of the magnetic cell, which is twice as large as the crystal's primitive cell and folds its bands.", "Excitations within a partly filled d shell can absorb light far below this gap.", "The remaining notes are on the crystal's structure and ground state.", "r²SCAN+U can choose the wrong magnetic order, or give one to a crystal that really has none."], "caution": "The crystal's structure or ground state is in some doubt; see the notes after the results.", "values": {"band_gap_eV": 2.51, "gap_type": "direct", "least_direct_gap_eV": 2.51, "sizes_of_the_largest_moments_within_atomic_spheres_μB": {"Co": 3.15, "O": 0.13}}, "structure": {"cell": {"a": 6.343, "b": 6.25, "c": 6.965, "alpha": 65.37, "beta": 86.14, "gamma": 81.7}, "sites": [["Ca", "1a", 0.0619, -0.0719, 0.0887], ["Co", "1a", 0.217, 0.2032, 0.3992], ["Co", "1a", 0.516, 0.3559, 0.9697], ["P", "1a", 0.0019, 0.486, 0.9307], ["P", "1a", 0.2705, 0.6196, 0.5316], ["P", "1a", 0.4827, 0.9333, 0.824], ["P", "1a", 0.7379, 0.0659, 0.4154], ["O", "1a", 0.0748, 0.5933, 0.6907], ["O", "1a", 0.1985, 0.3164, 0.058], ["O", "1a", 0.2155, 0.52, 0.3764], ["O", "1a", 0.2652, 0.8855, 0.3949], ["O", "1a", 0.2708, 0.0621, 0.7134], ["O", "1a", 0.4702, 0.4988, 0.6566], ["O", "1a", 0.4617, 0.6731, 0.9603], ["O", "1a", 0.5372, 0.2279, 0.297], ["O", "1a", 0.5398, 0.0475, 0.9656], ["O", "1a", 0.662, 0.943, 0.6563], ["O", "1a", 0.8134, 0.8773, 0.341], ["O", "1a", 0.8373, 0.3243, 0.9463], ["O", "1a", 0.9136, 0.2076, 0.4192], ["O", "1a", 0.9303, 0.6832, -0.0064]], "relaxed_in": "r²SCAN+U (U = 2.3 eV on Co)", "starting_structure": "a calculated one from the Materials Project"}, "ground_state": {"method": "r²SCAN+U", "program": "dft", "energy_above_hull_meV_per_atom": 49, "band_gap_eV": 1.23, "magnetic_order": "antiferromagnetic"}, "notes_on_the_results": {"notes": ["The remaining notes are on the crystal's structure and ground state.", "The crystal's relaxation moved far from the starting structure.", "In r²SCAN+U, a start with all its Co switched from high to low spin relaxes to about 268 meV per switched Co above the ground state. A start with 1 of a cell's 2 Co atoms switched from high to low spin relaxes to about 268 meV per switched Co above the ground state, with its net moment held. Any remaining spins were started parallel, so each figure includes whatever that costs against their best order. The balance between spin states depends strongly on the U, so the real crystal may be in another."]}, "run_times": {"this_property": ["HSE06 single point with band energies (42 atoms, 18 k-points, bands at 7 k-points, spin-polarised): 5.5 min on 16 vCPUs (AMD EPYC)."]}}